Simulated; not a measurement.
{"formula": "FrAlPo2", "space_group": "C2/c", "property": "refractive index and optical absorption", "method": {"name": "r²SCAN with spin–orbit coupling, by independent particles, with the shift that would give HSE06's gap without the coupling, and without excitons, local fields or phonons", "program": "dft", "known_error": "In our tests it missed 15 measured gaps of compounds of Tl, Pb or Bi by 0.4 eV on average, mostly too low, and eight refractive indices were 4% too high."}, "notes": ["Each transition is smeared by 0.1 eV, which limits how well an onset is placed.", "The remaining notes are on the crystal's structure and ground state.", "Nearly all the compounds of Fr and Po from which the hull is built are copies of like elements' compounds, so a missing competing phase is likelier than usual.", "Without spin–orbit coupling, the gap in r²SCAN+rVV10 of a compound of Pb, Bi or Po can be far wider than the real one, as it is in PbTe and Bi₂Te₃.", "With spin–orbit coupling a gap in r²SCAN+rVV10 is usually too narrow, so it needn't be nearer the real one than the gap without."], "caution": "Some of these results are doubtful; see the notes after them.", "values": {"refractive_index_at_long_wavelengths": 2.51, "electronic_permittivity": 6.28, "refractive_index_at_589_nm": 3.01, "refractive_index_at_589_nm_by_polarisation": {"perpendicular to the bc plane": 2.78, "along b": 3.05, "along c": 3.17}, "birefringence_at_long_wavelengths": 0.228, "birefringence_at_589_nm": 0.39, "abbe_number": null, "onset_of_direct_absorption_at_1_per_μm_eV": 1.93, "onset_above_band_gap_eV": 0.2, "onset_of_direct_absorption_at_10_per_μm_eV": 2.38, "direct_absorption_at_589_nm_per_μm": 3.7, "efficiency_of_an_ideal_solar_cell_0.5_μm_thick_by_direct_absorption_percent": 22.8}, "structure": {"cell": {"a": 8.218, "b": 13.671, "c": 6.777, "beta": 114.78}, "sites": [["Fr", "4e", 0, 0.132, 0.25], ["Al", "4e", 0, 0.5015, 0.25], ["Po", "8f", 0.1915, 0.3839, 0.1004]], "relaxed_in": "r²SCAN+rVV10", "starting_structure": "a guess, made by putting other elements into another crystal's structure, with its cell estimated from like compounds, by learned potentials and a fit to DFT's volumes"}, "ground_state": {"method": "r²SCAN+rVV10", "program": "dft", "energy_above_hull_meV_per_atom": 0, "magnetic_order": "none"}, "notes_on_the_results": {"notes": ["Every transition is moved up by 0.18 eV, which without the coupling would make the least direct gap 2.22 eV, as in HSE06. The coupling narrows r²SCAN's least direct gap by 0.47 eV, to 1.57 eV, which the shift makes 1.75 eV. It narrows r²SCAN's band gap by 0.41 eV, and the same change turns the 2.14 eV in HSE06 into 1.73 eV.", "The absorption at 589 nm is rough: near that height above the edge, a sum on this k-mesh without the coupling is up to 60% off the converged absorption. The absorption that is given below without the coupling is the converged one.", "The polarisations' onsets lie close together: their spread, from where one reaches 1 per μm to where all do, is 0.06 eV.", "Up to 9 eV, the mean ε₂, smoothed by 0.1 eV, has a peak of 9.1 at 4.7 eV.", "Light of 589 nm lies above the direct gap, so the index there is the real part of a complex one, which we haven't tested and which can change fast with the wavelength. The mean index rises by 0.1124 from 656 to 486 nm, for an Abbe number of 17.9, which doesn't count, since the crystal absorbs at or near those wavelengths.", "Sunlight (AM1.5G) offers 21.8 mA/cm² above the band gap of 1.73 eV, of which a film 500 nm thick on a mirror, with no reflection at its front, absorbs 17.4. With only the radiative loss of a perfect absorber with that gap, a film's efficiency would be 22.8%.", "Without the coupling, by the same functional and shift, absorption would reach 1 per μm at 2.44 eV, which is 0.30 eV above its band gap of 2.14 eV; the spread between polarisations would be 0.12 eV; the index at 589 nm would be 2.74; a film's efficiency would be 12.5%."]}, "run_times": {"this_property": ["r²SCAN single point, 2 runs (8 atoms): 18 s (36 k-points) and 38 s (120 k-points) on 4 vCPUs (Intel Xeon).", "r²SCAN single point with band energies (8 atoms, 36 k-points, bands at 79 k-points): 18 s on 16 vCPUs (Intel Xeon).", "r²SCAN single point with band energies (8 atoms, 36 k-points, bands at 43 k-points): 40 s on 4 vCPUs (Intel Xeon).", "HSE06 single point with band energies (8 atoms, 36 k-points, bands at 10 k-points): 40 s on 32 vCPUs (Intel Xeon).", "r²SCAN+SOC single point with band energies (8 atoms, 36 k-points, with a search for the band edges over many further k-points): 7.2 min on 16 vCPUs (Intel Xeon).", "r²SCAN+SOC single point with independent-particle optics (8 atoms, 105 k-points, 840-point k-mesh for the optics, 116 empty bands): 48 min on 16 vCPUs (Intel Xeon).", "r²SCAN single point with independent-particle optics (8 atoms, 105 k-points, 840-point k-mesh for the optics, 58 empty bands): 3.3 min on 16 vCPUs (Intel Xeon).", "r²SCAN single point with independent-particle optics (8 atoms, 48 k-points, 58 empty bands, k·p interpolation between the k-points): 10 min on 4 vCPUs (Intel Xeon).", "Together these used 17 vCPU-hours."]}}